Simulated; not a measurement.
{"formula": "CsSrMoF6", "space_group": "Imma", "property": "magnetic ordering temperature, exchange couplings and magnons", "method": {"name": "r²SCAN+U (U = 2.7 eV on Mo) fit to collinear orders' energies, with a classical Monte Carlo", "program": "The DFT code and UppASD 6.0.2", "known_error": "On oxides and fluorides with a U it was mostly too low, and came within a quarter of the measured ordering temperature for 7 of 9 in our first test but only 1 of 11 in a second, where it gave 0.1 to 2 times the measured one, and it was far too high for a ferromagnetic iodide."}, "notes": ["These values belong to the calculated collinear order, which may well not be the real one, and another order would have others.", "The couplings are from the energies of collinear orders, with the relaxed crystal held. 13 runs were made, in cells of up to 36 atoms. The k-meshes have 16 to 27 points.", "The model leaves out anisotropy, which can hold a collinear order against a small gain.", "The Curie–Weiss temperature is much rougher than an ordering temperature, and can have the wrong sign where couplings compete.", "A coupling's neighbours are the number of such pairs that an atom of its first site has, on average.", "With the same couplings, quantum spins S would have mean-field and Curie–Weiss temperatures (S + 1)/S times as large as these classical ones.", "With a U the couplings and magnons may still be too strong. Classical spins order too low, which can hide that in the temperature.", "The remaining notes are on the crystal's structure and ground state.", "The gap in r²SCAN+U may be too narrow, but a U on Mo or W can also open a gap in a crystal that is really a metal.", "r²SCAN+U can choose the wrong magnetic order, or give one to a crystal that really has none."], "caution": "Some of these results are doubtful; see the notes after them.", "structure": {"cell": {"a": 7.692, "b": 8.159, "c": 10.779}, "sites": [["Cs", "4e", 0, 0.25, 0.6018], ["Sr", "4a", 0, 0, 0], ["Mo", "4c", 0.25, 0.25, 0.25], ["F", "4e", 0, 0.25, 0.1748], ["F", "4e", 0, 0.25, 0.8888], ["F", "16j", 0.2244, 0.0725, 0.3827]], "relaxed_in": "r²SCAN+U (U = 2.7 eV on Mo)", "starting_structure": "a calculated one from the Alexandria database"}, "values": {"curie_temperature_K": null, "mean_field_temperature_K": null, "curie_weiss_temperature_K": 12, "model_keeps_the_order": false, "magnon_bandwidth_meV": null, "mean_spins_with_what_they_induce_μB": {"Mo": 3.0}, "chief_couplings": [{"pair": "Mo–Mo", "distance_Å": 3.85, "neighbours": 2, "J_meV": 1.5}, {"pair": "Mo–Mo", "distance_Å": 6.76, "neighbours": 4, "J_meV": 0.0}, {"pair": "Mo–Mo", "distance_Å": 7.69, "neighbours": 2, "J_meV": 0.01}, {"pair": "Mo–Mo", "distance_Å": 7.78, "neighbours": 4, "J_meV": 0.0}]}, "ground_state": {"method": "r²SCAN+U", "program": "dft", "energy_above_hull_meV_per_atom": 33, "magnetic_order": "ferromagnetic", "kind_of_order_is_decided_in_this_method": false}, "notes_on_the_results": {"notes": ["They are fitted to E = −Σ J e·e over pairs of unit vectors, so a positive J favours parallel spins. There are 5 couplings, out to 7.8 Å, which take in those of longer bonds. Of the couplings, 1 is too small to tell from none, and taken as none. The fit misses the energies by 0.00 meV per spin, where those energies span 3.0 meV per spin.", "All of one atom's couplings add up to: Mo +3.00 meV.", "Cooled in UppASD, the model ends in another collinear order, 0.02 meV per spin below this order. That gain is 1.6% of the cooled state's energy. In that state the Mo–Mo pairs at 6.76 Å that are parallel in this order have a mean cosine of −1.00, and the Mo–Mo pairs at 7.78 Å that are parallel in this order have a mean cosine of −1.00.", "In a classical Monte Carlo (UppASD) the cooled state orders at 1.5 K, against 12 K in mean field. Since that state isn't the collinear order that was calculated, neither of its temperatures is given as a value. Its couplings of over a twentieth of the strongest join the spins only into chains. The Monte Carlo's figure then rests on what little holds the order together, and on the shape of the sample that was simulated, so it isn't given as a value. Whether and where the real crystal orders would also depend on quantum fluctuations and on the anisotropy, which is left out.", "The remaining notes are on the crystal's structure and ground state.", "The magnetic order is undecided, since the lowest states are too close to rank with confidence.", "The gap depends on the order: in r²SCAN+U and on the same k-points, another state, with opposed spins and no net moment, has a gap that is 0.08 eV wider."]}, "run_times": {"this_property": ["r²SCAN+U single point, 2 runs (18 atoms, 3×3×3 k-mesh, spin-polarised): 16 to 19 s each on 4 vCPUs (Intel Xeon).", "r²SCAN+U single point, 11 runs (36 atoms, spin-polarised): from 11 s to 32 s (both of those: 18 k-points) on 16 vCPUs (Intel Xeon), summing to 3.6 min.", "UppASD, classical Heisenberg Monte Carlo temperature scan with the model's ground state (2 spins and 12 couplings per cell, supercells of some thousands of spins): 20 s on 16 vCPUs (AMD EPYC).", "Together these used 66 vCPU-minutes."]}}